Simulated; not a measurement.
{"formula": "NaEr(PO4)F", "space_group": "C2/m", "property": "refractive index and optical absorption", "method": {"name": "r²SCAN by independent particles, moved to HSE06's gap, without excitons, local fields, phonons or spin–orbit coupling", "program": "our DFT code"}, "notes": ["The 4f electrons of Er are held in the core, so every transition from or to them is missing, and the real crystal can absorb light below these onsets.", "The onsets share the error of HSE06's gap. In our tests on 19 crystals other than halides to which it gave over 6 eV, HSE06 missed the measured gap, mostly an edge of absorption, by 0.65 eV on average, and was usually too narrow.", "The remaining notes are on the crystal's structure and ground state.", "Er is calculated as trivalent, with its 4f electrons held in the core, so their moment and levels are left out. Its PAW file is pslibrary's, regenerated with an added f projector that was set by agreement with VASP.", "The gap in r²SCAN is usually too narrow, but the 4f levels that are left out, above all Pr's and Tb's, can really lie inside a wide gap, and make the real one narrower still."], "structure": {"cell": {"a": 8.849, "b": 6.876, "c": 6.423, "beta": 106.17}, "sites": [["Na", "4g", 0, 0.2058, 0], ["Er", "4i", 0.2165, 0, 0.6158], ["P", "4i", 0.3462, 0, 0.2236], ["O", "4i", 0.2418, 0, 0.9894], ["O", "4i", 0.4802, 0, 0.7715], ["O", "8j", 0.1949, 0.3232, 0.654], ["F", "4i", 0.0186, 0, 0.3118]], "relaxed_in": "r²SCAN", "starting_structure": "a measured one from the Crystallography Open Database"}, "values": {"refractive_index_at_long_wavelengths": 1.64, "electronic_permittivity": 2.69, "refractive_index_at_589_nm": 1.65, "refractive_index_at_589_nm_by_polarisation": {"at 47° from a": 1.64, "along b": 1.65, "at 31° from c": 1.67}, "birefringence_at_long_wavelengths": 0.022, "birefringence_at_589_nm": 0.023, "abbe_number": 77, "onset_of_direct_absorption_at_1_per_μm_eV": 8.44, "onset_above_band_gap_eV": 0.89, "onset_of_direct_absorption_at_10_per_μm_eV": 8.66, "direct_absorption_at_589_nm_per_μm": 0, "efficiency_of_an_ideal_solar_cell_0.5_μm_thick_by_direct_absorption_percent": 0.0}, "ground_state": {"method": "r²SCAN", "program": "our DFT code", "energy_above_hull_meV_per_atom": 2, "magnetic_order_without_4f_moments": "none"}, "notes_on_the_results": {"notes": ["Every transition is moved up by 1.10 eV, which makes the least direct gap 7.64 eV, as in HSE06. The band gap in HSE06 is 7.55 eV, and without phonons nothing is absorbed between the two.", "The transition across r²SCAN's least direct gap, at Γ, is forbidden or nearly so: its Kane energy 2|p|²/m is under 0.01 eV. The first transition at that point whose mean Kane energy is 1 eV or more lies 0.96 eV higher.", "Direct absorption that is under 1 per μm, but can still matter in a thick piece, begins at the least direct gap of 7.64 eV.", "Some polarisation reaches 1 per μm at 8.12 eV, and at 8.53 eV all of them do, a spread of 0.41 eV. The first polarisation lies nearly perpendicular to the ab plane and the last at 7° from a, 86° apart.", "Up to 15 eV, the mean ε₂, smoothed, has peaks of 1.9 at 9.0 eV and 3.5 at 11.8 eV."], "on_the_method": {"known_error": "We have no test with 4f electrons held in the core, and in our tests on 54 other crystals with direct gaps over 1.2 eV, it missed the refractive index measured below the gap by 3% on average."}}, "run_times": {"this_property": ["Our DFT code, HSE06 single point with band energies (16 atoms, 30 k-points, bands at 5 k-points): 76 s on 16 vCPUs (AMD EPYC).", "Our DFT code, r²SCAN single point with independent-particle optics, 2 runs (16 atoms, 100 k-points): 31 s (1 k-point for the optics, 43 empty bands) and 6.0 min (59 empty bands) on 4 vCPUs (AMD EPYC).", "Together these used 46 vCPU-minutes."]}}